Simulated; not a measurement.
{"fragment": "CH3CHOH", "formula": "C2H5O", "covered_by": "Me-amd*, 4 in the cell, or 2.5 a nm²", "abbreviations": {"Me-amd": "N,N'-dimethylacetamidinate, C4H9N2"}, "face": "Ir(111)", "about": "Part of a network of reactions for the thermal atomic layer deposition of Ir on itself. The slab was cut from the crystal at rev-vdW-DF2's lattice (a = 3.859 Å), and is 11.1 Å thick, with its lowest 67% of atoms held. In rev-vdW-DF2's tests of this slab with Cl, CO and an adatom, a finer k-mesh than the energies' moved an energy of adsorption by up to 0.02 eV (1.0%), a wider cell (where the site was the same) by 0.05 eV (2.3%), and more held layers by 0.06 eV (2.9%), where the percentages are of those energies' mean size.", "method": "Plane-wave PAW DFT in our DFT code. rev-vdW-DF2 made the structures and vibrations, from starts that learned potentials proposed, and r²SCAN+rVV10, optB88-vdW and RPBE are single points on those structures. optB88-vdW is close kin to rev-vdW-DF2, so their agreement shows little. RPBE has no dispersion, so it binds large fragments too weakly, to the slab and to each other. A star marks what is adsorbed. Energies are electronic, with no zero-point energy unless they say so. PET-MAD ran with D3 dispersion. The slab is Ir150, with its lowest 100 atoms held, in a cell of 1.61 nm² by 30 Å, with a dipole correction. Its k-mesh is 2×2 shifted for structures and 3×3 shifted for energies, which are extrapolated from a Gaussian smearing of 0.2 eV. Each energy had a search for lower electronic states. rev-vdW-DF2's also tested for a magnet, and the other methods have spin only where it found one. In a bond or a structure the slab's atoms are marked (s) and the layer's (l), and z is from the slab's highest atom under the layer alone. Atoms count as bonded within 1.22 times the sum of their covalent radii plus 0.1 Å, and hollows of different stacking aren't told apart. Wavenumbers are with the slab held still, so by the reduced mass the stretch of a bond to one of its atoms is too low, by up to about half where that atom is much the lighter. The layer is held still too, so the stretch of a heavy atom's bond to one of its light atoms can be several times too low. The layer's copies are spectators, and whatever the equation names is added to them. Every structure has that same count, which stay whole on the slab but are arranged anew, and its energy is taken against the layer alone, as its own search arranged it, which needn't be the lowest way. What is added can squeeze the spectators into the rest of a small cell, which can cost more than on a wide face at this coverage. Only a metal atom that is added, bare or in a complex, may bond to spectators, and not if one of its ligands is their like. Any other bond to one counts as another species, and so as another step. Whether such a layer would form, or last at a process's temperature, isn't tested here.", "the_layer_alone_in_rev-vdW-DF2": {"copies_by_their_bonds": {"N to 1 Ir (×2)": 4}}, "known_errors": ["Against 9 binding energies of H, O and small molecules on Ru, Rh and Ir, derived from measurements, the mean absolute error was 0.33 eV (29% of the mean size) in rev-vdW-DF2, 0.49 (43%) in r²SCAN+rVV10, 0.33 (29%) in optB88-vdW and 0.29 (25%) in RPBE. In rev-vdW-DF2, all of them were too strong. RPBE's error is mostly that of NH₃ and two alkanes, which it binds too weakly or not at all. In rev-vdW-DF2, 7 differences between them of over 0.2 eV (0.61 on average) were 25% off, and 100% had the right sign. So rev-vdW-DF2 missed our pass mark (0.2 eV and 25%, with differences under 50% off and 85% right in sign). Trends between faces are barely tested. No measured case had a halogen, a precursor or a large ligand, or was on Mo or a compound.", "That check is of clean faces. Among spectators only two values were checked, water's binding among O on Ru and CO's barrier to burning among O on Rh (with 0.44 of a layer, against the measured 0.5), and the mean absolute error was 0.18 eV (20% of the mean size) in rev-vdW-DF2, 0.33 (37%) in r²SCAN+rVV10, 0.18 (21%) in optB88-vdW and 0.27 (30%) in RPBE. These are too few for a pass.", "A lower arrangement may exist. A fragment that is no step's reactant has seldom had such a start.", "Of 161 random states and tops on covered faces, a search twice as long from another seed found one lower by over 0.1 eV for 29 (18%), by 1.12 eV at most, and only a higher one for 25. It found one for 1 of the 2 that had none.", "In 14 random cases with no spin in the narrower cells, VASP's r²SCAN+rVV10 gave the saddles' heights over their two ends within 0.008 eV of this program's on average (1.0% of their mean size), and 0.04 eV at worst."], "search": "The learned potential PET-MAD relaxed 73 starts, and then 32 changes to the lowest. Some were set aside, as it broke up (3 starts); it bonded to a spectator (1 start). Another learned potential relaxed the lowest again. DFT relaxed 4 of the proposed structures.", "reaction": "2 CH4(g) + H2O(g) → CH3CHOH* + 2.5 H2(g)", "its_energy_eV": {"covered": {"rev-vdW-DF2": 1.36, "r²SCAN+rVV10": 1.41, "optB88-vdW": 1.23, "RPBE": 2.87, "range": "1.64 eV, 95% of their mean size (0.18 eV without RPBE)", "signs": "agree"}, "clean": {"rev-vdW-DF2": 1.14, "r²SCAN+rVV10": 1.11, "optB88-vdW": 1.12, "RPBE": 2.34}}, "rise_from_the_clean_face_eV": {"rev-vdW-DF2": 0.22, "r²SCAN+rVV10": 0.3, "optB88-vdW": 0.12, "RPBE": 0.53, "range": "0.41 eV, 140% of their mean size (0.18 eV without RPBE)", "signs": "agree"}, "in_rev-vdW-DF2": {"bonded": "C to 1 Ir", "bonded_on_the_clean_face": "C to 1 Ir; O to 1 Ir", "bonds_to_the_slab_Å": {"C5–Ir(s)": [2.14]}, "own_bonds_Å": {"C1–H2": 1.1, "C1–H3": 1.11, "C1–H4": 1.1, "C1–C5": 1.51, "C5–H6": 1.11, "C5–O7": 1.43, "O7–H8": 0.99}, "bader_charge_e": -0.18, "bader_charges_e": {"C1": 0.03, "H2": -0.01, "H3": -0.02, "H4": 0.0, "C5": 0.37, "H6": -0.01, "O7": -1.07, "H8": 0.52}, "work_function_eV": {"the_layer_alone": 3.1, "with_it": 3.23}, "wavenumbers_cm-1": "66 100 112 231 259 287 449 457 487 842 922 1005 1039 1149 1228 1310 1338 1410 1424 2828 2891 2974 3020 3354", "to_the_nearest_spectators_Å": ["H2–H(l) 2.15", "O7–H(l) 2.46", "H4–H(l) 2.65"], "structure_Å": "C1 0.00 0.00 3.04; H2 -0.47 0.98 2.88; H3 -0.07 -0.25 4.11; H4 1.06 0.07 2.75; C5 -0.70 -1.06 2.22; H6 -0.21 -2.04 2.37; O7 -2.04 -1.13 2.72; H8 -2.55 -1.70 2.10; Ir(s) -0.61 -0.84 0.10; H(l) 0.78 2.61 2.23; H(l) -4.35 -0.31 2.99; H(l) 3.61 0.57 2.22"}, "notes": ["Some of the clean face's values are from a cell of another width."], "run_times": ["a search for a fragment's layers with the learned potential PET-MAD (270 atoms): 10,262 s on 16 vCPUs (AMD EPYC).", "anneals by molecular dynamics, and relaxations with a learned potential, and not DFT (210 atoms): 48 s on one shared H100.", "relaxations with a learned potential, and not DFT, 2 runs (210 to 218 atoms): 1 to 2 s each on one shared H100.", "rev-vdW-DF2 relaxation of a slab in our DFT code, 8 runs (210 to 218 atoms): 426 to 622 s each on 16 vCPUs (AMD EPYC, Intel Xeon).", "rev-vdW-DF2 single point on a slab in our DFT code, with a search for lower electronic states, 3 runs (210 to 218 atoms): 1,025 to 1,442 s each on 32 vCPUs (Intel Xeon).", "a search for a fragment's poses with the learned potential PET-MAD (158 atoms): 856 s on 16 vCPUs (AMD EPYC).", "a search for a fragment's poses among spectators with the learned potential PET-MAD (218 atoms): 1,313 s on 16 vCPUs (AMD EPYC).", "r²SCAN+rVV10 single point on a slab in our DFT code, with a search for lower electronic states, 2 runs (210 to 218 atoms): 612 to 616 s each on 32 vCPUs (Intel Xeon).", "optB88-vdW single point on a slab in our DFT code, with a search for lower electronic states, 2 runs (210 to 218 atoms): 194 to 217 s each on 32 vCPUs (Intel Xeon).", "RPBE single point on a slab in our DFT code, with a search for lower electronic states, 2 runs (210 to 218 atoms): 158 to 217 s each on 32 vCPUs (Intel Xeon).", "rev-vdW-DF2 single point on a slab in our DFT code, with a search for lower electronic states (210 atoms): 254 s on 16 vCPUs (Intel Xeon).", "rev-vdW-DF2 force constants of an adsorbate by finite differences in our DFT code, 2 runs (218 atoms): 1,783 to 3,979 s each on 16 vCPUs (Intel Xeon)."]}